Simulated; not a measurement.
{"formula": "Li4P2O7", "space_group": "P2_1/c", "property": "band gap under pressure", "method": {"name": "r²SCAN, from cells of slightly less and more volume with the shape and atoms relaxed, at 0 K", "program": "dft", "known_error": "In our tests of r²SCAN on nine mostly stiff crystals without moments, the gap's dE/d ln V was on average 1.0 eV from the measured one and its dE/dP 7 meV per GPa, though a soft crystal's error per GPa can be many times that."}, "notes": ["The remaining notes are on the crystal's structure and ground state.", "The gap in r²SCAN is typically 20 to 30% too narrow, by our tests."], "values": {"gap_slope_with_pressure_meV_per_GPa": 78.1, "gap_slope_with_log_volume_eV": -4.63, "least_direct_gap_slope_with_log_volume_eV": -4.73, "hydrostatic_bulk_modulus_GPa": 59.3}, "structure": {"cell": {"a": 5.172, "b": 13.865, "c": 9.413, "beta": 123.2}, "sites": [["Li", "4e", 0.1002, 0.1075, 0.4318], ["Li", "4e", 0.1447, 0.718, 0.9481], ["Li", "4e", 0.2573, 0.1745, 0.9532], ["Li", "4e", 0.2618, 0.5582, 0.4401], ["P", "4e", 0.4352, 0.0519, 0.2637], ["P", "4e", 0.4426, 0.6667, 0.7619], ["O", "4e", 0.1382, 0.0692, 0.255], ["O", "4e", 0.1444, 0.6886, 0.7488], ["O", "4e", 0.2796, 0.2214, 0.596], ["O", "4e", 0.2956, 0.6124, 0.1071], ["O", "4e", 0.3863, 0.0533, 0.088], ["O", "4e", 0.4083, 0.6705, 0.5904], ["O", "4e", 0.4495, 0.0574, 0.6642]], "relaxed_in": "r²SCAN", "starting_structure": "a measured one from the Crystallography Open Database"}, "ground_state": {"method": "r²SCAN", "program": "dft", "energy_above_hull_meV_per_atom": 0, "band_gap_eV": 6.54, "magnetic_order": "none"}, "notes_on_the_results": {"notes": ["With 2% less and more volume (steps of 0.02 in ln V), and the shape and atoms relaxed, the pressure changes by +1.24 and −1.13 GPa, which is a bulk modulus of 59.3 GPa. Each 1% of volume changes a by 0.31%, b by 0.47% and c by 0.27%, and the angles too.", "The r²SCAN gap changes by +93 meV when squeezed and by −92 meV when stretched, so dE/d ln V is −4.63 eV and dE/dP is 78.1 meV per GPa.", "The least direct gap changes by +95 meV when squeezed and by −94 meV when stretched, so its dE/d ln V is −4.73 eV and its dE/dP is 79.7 meV per GPa."]}, "run_times": {"this_property": ["r²SCAN relaxation in a fixed cell, 9 runs (52 atoms, 72 k-points): from 25 s (4 steps) to 1.7 min (5 steps) on 16 vCPUs, summing to 11 min.", "r²SCAN single point with band energies, 3 runs (52 atoms, 24 k-points, bands at 33 k-points): 32 to 36 s each on 16 vCPUs (Intel Xeon), summing to 1.7 min.", "Together these used 3.2 vCPU-hours."]}}